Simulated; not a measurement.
{"formula": "KH2SI", "space_group": "Pmma", "property": "electric field gradients and quadrupole couplings", "method": {"name": "r²SCAN+rVV10", "program": "dft", "known_error": "In our tests on 74 crystals, 83 quadrupole couplings of various elements lay typically 10% from the measured ones, and within 25% four times in five, though small ones can be far off."}, "notes": ["The gradients are for atoms at rest. Vzz is the tensor's principal value of largest size. A coupling is the size of eQVzz/h, for the isotope's tabulated quadrupole moment Q (Stone, IAEA, INDC(NDS)-0833, 2021).", "Spin–orbit coupling is left out, which can move the gradients at and beside I. In our tests it moved some heavy elements' by next to nothing, and Bi's in Bi₂Se₃ by over half.", "Our tests had no ²H.", "The remaining notes are on the crystal's structure and ground state.", "The gap in r²SCAN+rVV10 is typically 20 to 30% too narrow, by our tests.", "With spin–orbit coupling a gap in r²SCAN+rVV10 is usually too narrow, so it needn't be nearer the real one than the gap without."], "structure": {"cell": {"a": 9.267, "b": 4.915, "c": 6.459}, "sites": [["K", "2a", 0, 0, 0], ["H", "4k", 0.25, 0.1989, 0.5043], ["S", "2e", 0.25, 0, 0.3591], ["I", "2f", 0.25, 0.5, 0.8665]], "relaxed_in": "r²SCAN+rVV10", "starting_structure": "a calculated one, made by putting other elements into a structure from the Materials Project or the Crystallography Open Database and relaxing it with the learned potential PET-OMat"}, "values": {"sites": {"K": {"Vzz_1e21_V_per_m2": 1.01, "asymmetry": 0.55, "isotope": "39K", "quadrupole_coupling_size_MHz": 1.48, "highest_NQR_line_MHz": 0.776}, "H": {"Vzz_1e21_V_per_m2": 1.96, "asymmetry": 0.15, "isotope": "2H", "quadrupole_coupling_size_MHz": 0.136, "highest_NQR_line_MHz": 0.107}, "S": {"Vzz_1e21_V_per_m2": -20.3, "asymmetry": 0.67, "isotope": "33S", "quadrupole_coupling_size_MHz": 34.0, "highest_NQR_line_MHz": 18.2}, "I": {"Vzz_1e21_V_per_m2": -1.82, "asymmetry": 0.41, "Vzz_axis": "along a", "isotope": "127I", "quadrupole_coupling_size_MHz": 30.3, "highest_NQR_line_MHz": 8.81}}}, "ground_state": {"method": "r²SCAN+rVV10", "program": "dft", "energy_above_hull_meV_per_atom": 37, "magnetic_order": "none"}, "notes_on_the_results": {"notes": ["By Löwdin's projections, I's p orbital along the axis of Vzz holds 1.92 electrons, and the two across it 1.90 each on average. These counts move charge from anions to cations, so they compare only between sites with like neighbours, and to about 0.03 electron. In our tests an imbalance of under 0.2 electron followed the gradient poorly."]}, "run_times": {"this_property": ["r²SCAN+rVV10 single point with electric field gradients (10 atoms, 120 k-points): 29 s on 4 vCPUs (Intel Xeon).", "r²SCAN+rVV10 single point (10 atoms, 120 k-points): 32 s on 4 vCPUs (Intel Xeon).", "Together these used 4.1 vCPU-minutes."]}}